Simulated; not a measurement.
{"formula": "LaVN2", "space_group": "C2", "property": "orbital make-up of the electronic states", "method": {"name": "r²SCAN, with Löwdin's projections of the states", "program": "our DFT code", "known_error": "In our tests on 61 crystals, our DFT code and VASP agreed within 0.05 eV on a centre and 1 point on a share nine times in ten, but another choice of orbitals often changes a share by 10 to 60% of itself, and typically moves a centre by 0.1 eV, or by 0.3 for an early metal's d and 0.7 for a metal's p."}, "notes": ["Our DFT code projects the states on free atoms' orbitals, made orthogonal by Löwdin's method, and our own script averages over energy, so counts and shares are approximate.", "A shell's centre is the mean energy of the middle 80% of its filled states, over all its element's atoms, and its marks are the means around their 10% and 90% points. Its count includes its share of the bonds, so a formally empty shell has one too.", "What a shell has below the lowest energy that is counted, as in the 2s bands of N, O and F, is left out, so its count can be short.", "Energies are from the Fermi level, and states are counted down to −12 eV. A shell may have gaps between its marks, so its centre is a mean and needn't be a level. Weight in a distant band can pull a mark far out, and the centre too.", "Densities of states are of both spins, and are converged to about 5%, except beside narrow peaks and in dips. Those at the Fermi level are averaged over about 0.1 eV, so beside a steep edge they take in its tail.", "The rest of the states lies in shells that aren't named, such as most elements' outer s, or in no orbital, as between the atoms. Most metals' empty p shells aren't projected on, so their neighbours' counts and shares take in part of that weight.", "The d shell of La is wide enough to take in part of the neighbours' states, so its weight in the filled states and at the Fermi level can be too high.", "The f shell of La is empty in the free atom, so its count is mixed in from other states, and its weight in the filled states and at the Fermi level depends much on the projection.", "The remaining notes are on the crystal's structure and ground state.", "r²SCAN can give a metal moments that are too large, or that the real one lacks, and can choose the wrong order."], "caution": "The crystal's structure or ground state is in some doubt; see the notes after the results.", "structure": {"cell": {"a": 9.565, "b": 5.703, "c": 6.626, "beta": 90.18}, "sites": [["La", "2a", 0, 0, 0], ["La", "4c", 0.1715, 0.4837, 0.6611], ["V", "2b", 0, 0.0491, 0.5], ["V", "4c", 0.1974, 0.4522, 0.1576], ["N", "4c", 0.0746, 0.2479, 0.316], ["N", "4c", 0.1505, 0.9175, 0.6384], ["N", "4c", 0.2354, 0.7462, 0.0393]], "relaxed_in": "r²SCAN", "starting_structure": "a calculated one from the Alexandria database"}, "values": {"filled_shells": {"La 5d": {"electrons_per_atom": 1.5, "centre_eV": -3.69, "lower_mark_eV": -5.7, "upper_mark_eV": -0.6}, "La 4f": {"electrons_per_atom": 0.2, "centre_eV": -2.83, "lower_mark_eV": -5.2, "upper_mark_eV": -0.4}, "V 3d": {"electrons_per_atom": 3.3, "centre_eV": -3.47, "lower_mark_eV": -5.6, "upper_mark_eV": -0.5}, "N 2p": {"electrons_per_atom": 4.0, "centre_eV": -4.51, "lower_mark_eV": -5.8, "upper_mark_eV": -3.0}}, "states_at_the_fermi_level_per_eV_per_atom": 0.24, "mean_states_per_eV_per_atom_in_ranges_from_the_fermi_level": {"−1.5 to 0 eV": 0.33, "−0.3 to 0 eV": 0.18, "0 to 0.3 eV": 0.37, "0 to 1.5 eV": 0.71}, "shares_at_the_fermi_level_percent": {"V 3d": 49, "La 5d": 24, "N 2p": 11, "La 4f": 7, "the rest": 9}, "states_at_the_fermi_level_per_eV_per_atom_of_its_element": {"La 5d": 0.23, "La 4f": 0.063, "V 3d": 0.46, "N 2p": 0.054}}, "ground_state": {"method": "r²SCAN", "program": "our DFT code", "energy_above_hull_meV_per_atom": 57, "magnetic_order": "antiferromagnetic"}, "notes_on_the_results": {"notes": ["Within 1.5 eV of the Fermi level the density of states, per eV and atom and averaged over about 0.1 eV, is highest (0.97) at +1.40 eV. Unaveraged, it is under 0.002, as in a gap or a very light band, from about −2.63 to −1.38 eV.", "The remaining notes are on the crystal's structure and ground state.", "The crystal's relaxation began in space group P3_121 with 12 atoms in the primitive cell, and didn't keep that symmetry.", "Against the structure on which the magnetic orders were first compared, the lowest one's relaxation strains the crystal by up to 2.1% and shifts atoms by up to 0.20 Å."]}, "run_times": {"this_property": ["Our DFT code, r²SCAN single point with density of states (24 atoms, 7×7×7 k-mesh, 14×14×14 k-mesh for the density of states, spin-polarised): 9.9 min on 16 vCPUs (AMD EPYC)."]}}